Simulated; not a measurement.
{"formula": "Zr3WN6", "space_group": "Cmc2_1", "property": "lattice thermal conductivity", "of": {"temperature_K": 300}, "method": {"name": "the phonons' Boltzmann equation with three-phonon, four-phonon and isotope scattering, and wave-like tunnelling between branches, on forces from r²SCAN", "program": "The DFT code, phono3py 4.13 and FourPhonon 1.3, with our own scripts for the force constants", "known_error": "In our test of r²SCAN near 300 K on 44 crystals that are bonded in three dimensions, it lay typically 13% above single crystals' measured values and 50% above polycrystals', and one in ten was off by a factor of 2."}, "notes": ["The crystal is taken as perfectly ordered, and any mixing of its elements on one kind of site, as in a solid solution, would usually lower the conductivity, and greatly if their masses differ widely.", "The conductivity is a mean over directions, for the perfect lattice as it is at 0 K, whether or not that survives to this temperature.", "The force constants were fitted to the forces in 70 randomly displaced supercells, with Born charges found by perturbation theory with r²SCAN.", "The strongest bonds set the cubic forces' share, which says little of a loosely held atom.", "The carriers' medians are weighted by the heat that each mode carries, and that of the free path needn't be the product of the other two. These medians follow whichever modes still carry the heat, so more scattering can raise them.", "Branches are counted from the lowest at each wavevector.", "The phonons' mesh has 270 wavevectors, and a listed mode's share of the heat is that of all its equivalent wavevectors together. The modes nearest Γ also stand for the longer waves that the mesh misses, so their shares, and those of the lowest frequencies, depend on the mesh.", "Tunnelling between branches is in the conductivity, and is left out of the shares of the heat and of the medians.", "The grains' walls are taken to scatter every phonon. The values by axis within one grain have the bulk crystal's tunnelling.", "An element's sites are numbered in the order in which the structure lists them.", "Wavevectors q are in the reciprocal axes of the conventional cell.", "The values leave out spin–orbit coupling.", "The remaining notes are on the crystal's structure and ground state.", "The gap in r²SCAN is typically 20 to 30% too narrow, by our tests."], "values": {"conductivity_W_per_m_K": 6.5, "conductivity_by_axis_W_per_m_K": {"a": 7.1, "b": 4.6, "c": 7.7}, "isotopically_pure_conductivity_W_per_m_K": 6.5, "conductivity_in_100_nm_grains_W_per_m_K": 4.2, "conductivity_by_axis_within_one_100_nm_grain_W_per_m_K": {"a": 4.5, "b": 3.2, "c": 4.9}, "frequency_below_which_heat_is_carried_in_100_nm_grains_cm-1": {"50%": 75, "90%": 245}, "percent_of_heat_by_the_lowest_three_branches_in_100_nm_grains": 67, "lattice_thermal_diffusivity_mm2_per_s": 2.7, "isochoric_heat_capacity_MJ_per_m3_K": 2.43, "heat_carriers": {"median_free_path_nm": 45, "median_speed_km_per_s": 3.2, "median_lifetime_ps": 12, "percent_of_heat_capacity_that_carries_half_the_heat": 0.7}, "frequency_below_which_heat_is_carried_cm-1": {"50%": 65, "90%": 158}, "percent_of_heat_by_frequency_cm-1": {"0 to 50": 23, "50 to 100": 55, "100 to 150": 12, "150 to 200": 3, "200 to 250": 2, "250 to 300": 1, "300 to 350": 1, "over 350": 5}, "percent_of_heat_by_branch": {"1": 20, "2": 33, "3": 25, "4": 5, "5": 2, "6": 1, "7 to 60": 14}, "modes_that_carry_the_most_heat": [{"branch": 3, "at": "q = (1/5, 0, 0)", "equivalent_wavevectors": 2, "frequency_cm-1": 56, "speed_km_per_s": 6.8, "lifetime_ps": 35, "percent_of_heat": 5.4}, {"branch": 3, "at": "q = (0, 0, 1/9)", "equivalent_wavevectors": 2, "frequency_cm-1": 53, "speed_km_per_s": 7.4, "lifetime_ps": 33, "percent_of_heat": 5.2}, {"branch": 2, "at": "q = (1/5, 0, 1/9)", "equivalent_wavevectors": 4, "frequency_cm-1": 45, "speed_km_per_s": 4.3, "lifetime_ps": 44, "percent_of_heat": 4.7}, {"branch": 3, "at": "q = (1/5, 0, 1/9)", "equivalent_wavevectors": 4, "frequency_cm-1": 68, "speed_km_per_s": 5.9, "lifetime_ps": 19, "percent_of_heat": 3.8}, {"branch": 1, "at": "q = (1/5, 1/3, 1/9)", "equivalent_wavevectors": 8, "frequency_cm-1": 51, "speed_km_per_s": 3.6, "lifetime_ps": 20, "percent_of_heat": 3.1}, {"branch": 2, "at": "q = (1/5, 1/3, 1/9)", "equivalent_wavevectors": 8, "frequency_cm-1": 54, "speed_km_per_s": 3.8, "lifetime_ps": 17, "percent_of_heat": 3.1}, {"branch": 2, "at": "q = (0, 1/3, 1/9)", "equivalent_wavevectors": 4, "frequency_cm-1": 49, "speed_km_per_s": 4.0, "lifetime_ps": 24, "percent_of_heat": 2.8}, {"branch": 2, "at": "q = (1/5, 1/3, 0)", "equivalent_wavevectors": 4, "frequency_cm-1": 48, "speed_km_per_s": 3.8, "lifetime_ps": 24, "percent_of_heat": 2.5}], "heat_capacity_weighted_anharmonic_linewidth_percent_of_frequency": 1.7, "cubic_forces_at_classical_thermal_displacements_percent_of_harmonic": 13, "four_phonon_percent_of_heat_carrying_phonons_scattering": 3, "tunnelling_percent_of_conductivity": 6}, "structure": {"cell": {"a": 8.592, "b": 10.934, "c": 5.321}, "sites": [["Zr", "4a", 0, 0.0951, 0], ["Zr", "8b", 0.1953, 0.4041, 0.0538], ["W", "4a", 0, 0.299, 0.5816], ["N", "4a", 0, 0.2875, 0.2274], ["N", "4a", 0, 0.4568, 0.7186], ["N", "8b", 0.1616, 0.019, 0.2777], ["N", "8b", 0.1631, 0.2299, 0.7531]], "relaxed_in": "r²SCAN", "starting_structure": "a calculated one from the Alexandria database"}, "ground_state": {"method": "r²SCAN", "program": "dft", "energy_above_hull_meV_per_atom": 0, "magnetic_order": "none"}, "notes_on_the_results": {"notes": ["The conductivity would be 3% higher without four-phonon scattering, and unchanged in the relaxation-time approximation.", "Our own correction for the longest sound waves, which phono3py's mesh samples poorly, gives 16% of the conductivity.", "Tunnelling isn't calculated again for the mean values without four-phonon scattering, with one isotope of each element and in grains, but is held at 0.41 W/(m K).", "By the fitted force constants, the lowest optical mode at Γ is 89 cm⁻¹, with 45% of its kinetic energy on Zr (38% on Zr2) and 45% on W; and the lowest mode of the waves that double the cell, at q = (1/2, 1/2, 0), is 66 cm⁻¹, moving the atoms mostly along c, with 42% of its kinetic energy on W, 41% on Zr (39% on Zr2) and 17% on N.", "A separate calculation of its harmonic spectrum, by frozen waves, found no imaginary mode at its own wavevectors."]}, "run_times": {"this_property": ["Drawing of randomly displaced supercells: 2 s on 4 vCPUs (Intel Xeon).", "r²SCAN single point, 68 runs: from 9 s (60 atoms, 6 k-points) to 47 s (100 atoms, 2×2×2 k-mesh) on 16 vCPUs (AMD EPYC), summing to 18 min.", "r²SCAN single point, 6 runs (60 atoms, 4 k-points): 16 to 22 s each on 4 vCPUs (AMD EPYC), summing to 2.0 min.", "r²SCAN DFPT permittivity and Born charges with their ground state (20 atoms, 75 k-points, further k-points of its own for the field's response): 26 s on 16 vCPUs (AMD EPYC).", "phono3py and FourPhonon, phonon Boltzmann transport with three-phonon scattering and randomly sampled four-phonon processes, after a fit of force constants to given forces (20 atoms, 270 three-phonon q-points): 6.0 min on 16 vCPUs (AMD EPYC).", "Together these used 6.5 vCPU-hours."]}}